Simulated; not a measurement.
{"formula": "La2Mo2O9", "space_group": "P1", "property": "elastic stiffness", "method": {"name": "r²SCAN, from the stresses under strains of about 1% with the atoms relaxed, at 0 K", "program": "dft", "known_error": "In our tests of r²SCAN on semiconductors and insulators without moments, the bulk modulus was typically 6% from the measured one (167 crystals), and the shear modulus 4%, mostly too high (57)."}, "notes": ["The constants are the independent ones, in Voigt's notation, with x along a and y in the plane of a and b.", "The first three moduli are a polycrystal's, as Hill's means of Reuss's and Voigt's bounds, and they give the sound speeds and the Debye temperature. The hydrostatic bulk modulus is a single crystal's, in the limit of zero pressure. The minimum conductivity is Cahill's estimate of what vibrations alone would carry in the same solid fully disordered, at high temperature, and isn't the crystal's.", "An elastically stable crystal can still have unstable vibrations.", "The remaining notes are on the crystal's structure and ground state.", "In a wide-gap oxide of Ti, V, Nb, Ta, Mo or W, the gap in r²SCAN is typically 0 to 15% below the measured edge of absorption, by our tests."], "caution": "The crystal's structure or ground state is in some doubt; see the notes after the results.", "structure": {"cell": {"a": 7.049, "b": 7.21, "c": 7.323, "alpha": 93.56, "beta": 90.48, "gamma": 88.6}, "sites": [["La", "1a", 0, 0, 0], ["La", "1a", 0.2243, 0.4189, 0.3032], ["La", "1a", 0.5139, 0.2349, 0.8321], ["La", "1a", 0.744, 0.7601, 0.5812], ["Mo", "1a", 0.0463, 0.4173, 0.7728], ["Mo", "1a", 0.1914, 0.9126, 0.4744], ["Mo", "1a", 0.5294, 0.7876, 0.0215], ["Mo", "1a", 0.7017, 0.2966, 0.3609], ["O", "1a", 0.0478, 0.0057, 0.6553], ["O", "1a", 0.1965, 0.3296, 0.9676], ["O", "1a", 0.212, 0.0704, 0.3015], ["O", "1a", 0.2578, 0.3506, 0.6272], ["O", "1a", 0.3657, 0.681, 0.1657], ["O", "1a", 0.3533, 0.9614, 0.9479], ["O", "1a", 0.4094, 0.8444, 0.5642], ["O", "1a", 0.5364, 0.256, 0.1753], ["O", "1a", 0.5798, 0.5974, 0.8576], ["O", "1a", 0.5673, 0.4993, 0.4459], ["O", "1a", 0.6667, 0.1195, 0.5116], ["O", "1a", 0.7178, 0.8383, 0.1839], ["O", "1a", 0.7033, 0.9432, 0.8522], ["O", "1a", 0.8563, 0.2843, 0.8597], ["O", "1a", 0.9132, 0.2711, 0.2247], ["O", "1a", 0.9069, 0.4335, 0.5476], ["O", "1a", 1.02, 0.6583, 0.8346], ["O", "1a", 1.0519, 0.7246, 0.3853]], "relaxed_in": "r²SCAN", "starting_structure": "a calculated one from the Materials Project"}, "values": {"bulk_modulus_GPa": 84.6, "shear_modulus_GPa": 35.8, "young_modulus_GPa": 94.1, "poisson_ratio": 0.31, "elastically_stable": true, "elastic_constants_GPa": {"C11": 179, "C12": 61.6, "C13": 63.3, "C22": 130, "C23": 48.8, "C33": 124, "C44": 28.5, "C55": 36.7, "C66": 34.7, "C14": -5.5, "C15": 6.2, "C16": -8.7, "C24": 1.5, "C25": -5.3, "C26": -0.3, "C34": 9.5, "C35": -3.4, "C36": -1.2, "C45": 0.9, "C46": -1.0, "C56": -6.6}, "density_g_per_cm3": 5.49, "hydrostatic_bulk_modulus_GPa": 82.4, "bulk_modulus_bounds_GPa": [82.4, 86.7], "shear_modulus_bounds_GPa": [34.3, 37.3], "universal_anisotropy_index": 0.49, "bulk_over_shear_modulus": 2.36, "young_moduli_along_x_y_z_GPa": [128, 101, 90.2], "linear_compressibilities_along_x_y_z_per_TPa": [2.0, 4.8, 5.32], "longitudinal_sound_speed_km_per_s": 4.91, "transverse_sound_speed_km_per_s": 2.55, "mean_sound_speed_km_per_s": 2.86, "debye_temperature_K": 351, "minimum_lattice_thermal_conductivity_W_per_m_K": 0.95}, "ground_state": {"method": "r²SCAN", "program": "dft", "energy_above_hull_meV_per_atom": 18, "magnetic_order": "none"}, "notes_on_the_results": {"notes": ["The remaining notes are on the crystal's structure and ground state.", "The crystal's relaxation moved far from the starting structure.", "Another structure of this formula, one built by analogy in space group P-1, lies 18 meV per atom below the crystal."]}, "run_times": {"this_property": ["r²SCAN relaxation in a fixed cell for the elastic constants, 13 runs (26 atoms, 48 k-points): from 32 s (3 steps) to 80 s (7 steps) on 16 vCPUs (AMD EPYC), summing to 13 min."]}}